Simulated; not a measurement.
{"formula": "BaSr2F6", "space_group": "I4/mmm", "property": "point defect", "of": {"defect": "Ba vacancy"}, "method": {"name": "HSE06 supercell at one k-point, with the atoms held where r²SCAN left them after a search in PBEsol, and corrected for its size", "program": "VASP 6.6.1, with our DFT code for the band gap and the permittivities, and pydefect 0.10.1 for the correction", "known_error": "This sort of defect wasn't checked systematically, but donors' levels deeper than 0.1 eV were 0.3 eV from measured ones on average, and anion vacancies' 0.5 eV; it binds localised holes less deeply than our study in r²SCAN, by up to 2 eV in the widest gaps."}, "notes": ["The remaining notes are on the crystal's structure and ground state.", "The gap of a halide in r²SCAN is typically 25 to 35% too narrow, by our tests."], "caution": "Some of these results are doubtful; see the notes after them.", "values": {"stable_charges": null, "transition_levels": null}, "structure": {"cell": {"a": 4.177, "c": 17.895}, "sites": [["Ba", "2a", 0, 0, 0], ["Sr", "4e", 0, 0, 0.3295], ["F", "4d", 0, 0.5, 0.25], ["F", "8g", 0, 0.5, 0.0904]], "relaxed_in": "r²SCAN", "starting_structure": "a calculated one from the Alexandria database"}, "ground_state": {"method": "r²SCAN", "program": "our DFT code", "energy_above_hull_meV_per_atom": 14, "magnetic_order": "none"}, "notes_on_the_results": {"notes": ["Charges from +2 to −2 were calculated, in a supercell of 81 atoms whose images lie 12.5 Å apart. There, at one mean-value k-point, away from Γ, VASP relaxed 22 defect structures with PBEsol, and then, with r²SCAN, the best at each charge that the defect held. A relaxation stops, often at its first step in the second functional, once it is predicted to gain under 4 meV more in the first or 8 meV in the second, and that gain is counted. One that runs out of steps may have up to 50 meV left. The size correction (after Kumagai and Oba) uses a static permittivity of 7.1.", "VASP then ran HSE06 on four of the defect's structures and on the perfect cell, with the atoms held. Those are the states that were stable in r²SCAN or might become so, and the hybrid hasn't tested any other charge. The valence-band top is the perfect cell's highest level, moved by r²SCAN's step from its k-point to the true top, and the gap of 8.7 eV is HSE06's by our DFT code.", "Its levels in HSE06 aren't settled, since not every run finished soundly.", "Counting from the valence-band top, the study from r²SCAN's energies, in the same gap, has (+1/−1) unsettled at 0.75 eV; (−1/−2) at 3.19 eV. That study's energy at a charge of −1 isn't plain r²SCAN's, whose self-interaction tends to spread a carrier. The trapped hole's energy is taken from its orbital, as calculated in the same structure without that carrier. Not all of that study's levels are settled.", "These further numbers aren't settled. By HSE06's own states, at +1, −1 and −2, (+1/−1) lies 0.96 eV above the valence-band top, and (−1/−2) lies 1.88 eV above the valence-band top."]}, "run_times": {"this_property": ["Our DFT code, r²SCAN single point (9 atoms, 64 k-points): 6 s on 4 vCPUs (AMD EPYC).", "Our DFT code, HSE06 single point with band energies (9 atoms, 75 k-points, bands at 4 k-points): 39 s on 16 vCPUs (AMD EPYC).", "Our DFT code, r²SCAN single point with band energies (9 atoms, 147 k-points, bands at 4 k-points): 7 s on 4 vCPUs (AMD EPYC).", "Our DFT code, r²SCAN DFPT Γ-point phonons, permittivity and Born charges with their ground state (9 atoms, 64 k-points, further k-points of its own for the field's response): 15 s on 16 vCPUs (AMD EPYC).", "pydefect, finite-size charge corrections, 29 runs: 2 to 3 s each on 4 vCPUs, summing to 70 s.", "Its runs, timed or not, include those on the perfect crystal, and the semilocal search for the defect's structures."]}}